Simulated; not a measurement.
{"formula": "GeVS2", "space_group": "P6_3/mmc", "property": "electric field gradients and quadrupole couplings", "method": {"name": "r²SCAN", "program": "dft", "known_error": "In our tests on 74 crystals, 83 quadrupole couplings of various elements lay typically 10% from the measured ones, and within 25% four times in five, though small ones can be far off."}, "notes": ["The gradients are for atoms at rest. Vzz is the tensor's principal value of largest size. A coupling is the size of eQVzz/h, for the isotope's tabulated quadrupole moment Q (Stone, IAEA, INDC(NDS)-0833, 2021)."], "caution": "Some of these results are doubtful; see the notes after them.", "structure": {"cell": {"a": 3.145, "c": 16.346}, "sites": [["Ge", "2a", 0, 0, 0], ["V", "2c", "1/3", "2/3", 0.25], ["S", "4e", 0, 0, 0.1608]], "relaxed_in": "r²SCAN", "starting_structure": "a guess, made by putting other elements into a structure that a learned potential had relaxed, and scaling its cell"}, "values": {"sites": {"Ge": {"Vzz_1e21_V_per_m2": 6.21, "asymmetry": 0.0, "isotope": "73Ge", "quadrupole_coupling_size_MHz": 29.4, "highest_NQR_line_MHz": 4.9}, "V": {"Vzz_1e21_V_per_m2": -3.44, "asymmetry": 0.0, "Vzz_axis": "along c", "isotope": "51V", "quadrupole_coupling_size_MHz": 4.33, "highest_NQR_line_MHz": 0.928}, "S": {"Vzz_1e21_V_per_m2": 1.43, "asymmetry": 0.0, "isotope": "33S", "quadrupole_coupling_size_MHz": 2.4, "highest_NQR_line_MHz": 1.2}}}, "ground_state": {"method": "r²SCAN", "program": "dft", "energy_above_hull_meV_per_atom": 176, "magnetic_order": "none"}, "notes_on_the_results": {"notes": ["By Löwdin's projections, V's d orbitals hold 3.97 electrons, and dxy + dx²−y² − (dxz + dyz)/2 − dz² is −0.06, with z along the axis of Vzz. These counts move charge from anions to cations, so they compare only between sites with like neighbours, and to about 0.03 electron. A positive imbalance makes Vzz more positive, but uneven p orbitals, which aren't counted, often outweigh it.", "At Ge and S, a coarser mesh of k-points may change the gradient by up to a quarter, or by 0.04 × 10²¹ V/m² where it is small."]}, "run_times": {"this_property": ["r²SCAN single point with electric field gradients (8 atoms, 3,380 k-points): 8 s on 16 vCPUs (AMD EPYC).", "r²SCAN single point with electric field gradients (8 atoms, 1,600 k-points): 14 s on 4 vCPUs (AMD EPYC).", "r²SCAN single point (8 atoms, 768 k-points): 7 s on 4 vCPUs (AMD EPYC).", "Together these used 3.5 vCPU-minutes."]}}